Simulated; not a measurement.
{"formula": "CsPdRu2O8", "space_group": "C2/m", "property": "band gap", "method": {"name": "HSE06, without phonons or spin–orbit coupling", "program": "dft", "known_error": "In our one test on a magnet of a 4d or 5d metal HSE06's gap was about 2 eV wider than the measured one, and in 44 magnetic insulators of 3d metals it missed by 0.7 eV on average."}, "notes": ["Whether the gap is direct is judged in the zone of the magnetic cell, which is twice as large as the crystal's primitive cell and folds its bands.", "An atomic sphere holds only a third to three quarters of a 4d or 5d ion's spin.", "The remaining notes are on the crystal's structure and ground state.", "r²SCAN can choose the wrong magnetic order, or give one to a crystal that really has none."], "caution": "Some of these results are doubtful; see the notes after them.", "structure": {"cell": {"a": 8.215, "b": 5.928, "c": 8.523, "beta": 102.54}, "sites": [["Cs", "2a", 0, 0, 0], ["Pd", "2c", 0, 0, 0.5], ["Ru", "4i", 0.4078, 0, 0.696], ["O", "4i", 0.247, 0, 0.516], ["O", "4i", 0.3265, 0, 0.8664], ["O", "8j", 0.0236, 0.254, 0.6821]], "relaxed_in": "r²SCAN", "starting_structure": "a calculated one from the Alexandria database"}, "values": {"band_gap_eV": 1.12, "gap_type": "indirect", "least_direct_gap_eV": 1.17, "sizes_of_the_largest_moments_within_atomic_spheres_μB": {"Ru": 0.67, "Pd": 0.53, "O": 0.23}}, "ground_state": {"method": "r²SCAN", "program": "dft", "energy_above_hull_meV_per_atom": 87, "band_gap_eV": 0.09, "magnetic_order": "antiferromagnetic"}, "notes_on_the_results": {"notes": ["HSE06 can hold up moments and open a false gap in a compound of a 4d or 5d metal that is really a metal, as many ruthenates and molybdates are.", "The remaining notes are on the crystal's structure and ground state.", "The ground state leaves out spin–orbit coupling, which is strong on Ru, and can change or remove the moments, and with them the order and any gap."]}, "run_times": {"this_property": ["HSE06 single point with band energies, 2 runs (24 atoms, 16 k-points, spin-polarised): 75 s (bands at 6 k-points) and 87 s (bands at 7 k-points) on 16 vCPUs (Intel Xeon)."]}}